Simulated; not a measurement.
{"formula": "Cs2Al2As2O7", "space_group": "Imm2", "property": "electronic permittivity and Born charges", "method": {"name": "HSE06 perturbation theory, with the ions held, on the structure from r²SCAN", "program": "dft", "known_error": "In our tests of HSE06 on 19 crystals without moments, the electronic permittivity was typically 2% from the measured one, and at worst 35% too low."}, "notes": ["The indices and the reflectance, at normal incidence, hold well below the gap and above the vibrations, and the polarisability is by Clausius and Mossotti's relation. A single permittivity is a mean over directions, and the single index and the reflectance follow from the mean electronic permittivity. The principal indices are listed lowest first, and the birefringence is their spread.", "Tensors have x along a and y in the plane of a and b, and a Born tensor is that of the atom at its site's listed position, with a row for each direction of the field. An element's sites are numbered in the structure's order.", "The structure's stability wasn't tested in HSE06.", "The remaining notes are on the crystal's structure and ground state.", "The gap in r²SCAN is typically 20 to 30% too narrow, by our tests."], "values": {"electronic_permittivity": 2.72, "refractive_index": 1.65, "principal_refractive_indices": [1.623, 1.657, 1.67], "birefringence": 0.047, "reflectance_below_the_gap": 0.06, "electronic_polarisability_Å3_per_formula_unit": 21.4, "electronic_permittivity_tensor": [[2.79, 0, 0], [0, 2.63, 0], [0, 0, 2.75]], "born_charges_e": [{"site": "Cs1", "mean": 1.33, "tensor": [[1.08, 0, 0], [0, 1.45, 0], [0, 0, 1.45]]}, {"site": "Cs2", "mean": 1.35, "tensor": [[1.55, 0, 0], [0, 1.43, 0], [0, 0, 1.06]]}, {"site": "Al", "mean": 2.79, "tensor": [[3.02, 0, 0], [0, 2.43, 0.31], [0, -0.37, 2.93]]}, {"site": "As", "mean": 2.26, "tensor": [[2.57, 0, 0], [0, 1.85, 0.34], [0, 0.37, 2.36]]}, {"site": "O1", "mean": -1.91, "tensor": [[-1.55, 0, 0], [0, -2.45, 0], [0, 0, -1.72]]}, {"site": "O2", "mean": -1.81, "tensor": [[-1.17, 0, 0], [0, -1.86, -0.72], [0, -0.95, -2.39]]}, {"site": "O3", "mean": -1.81, "tensor": [[-2.48, 0.13, -0.95], [-0.11, -1.31, 0.07], [-0.8, 0.17, -1.65]]}]}, "structure": {"cell": {"a": 5.485, "b": 10.058, "c": 8.894}, "sites": [["Cs", "2a", 0, 0, 0], ["Cs", "2b", 0, 0.5, 0.1463], ["Al", "4d", 0, 0.162, 0.406], ["As", "4d", 0, 0.2984, 0.7269], ["O", "2a", 0, 0, 0.3429], ["O", "4d", 0, 0.1608, 0.6049], ["O", "8e", 0.2433, 0.2464, 0.8437]], "relaxed_in": "r²SCAN", "starting_structure": "a calculated one from the Materials Project"}, "ground_state": {"method": "r²SCAN", "program": "dft", "energy_above_hull_meV_per_atom": 0, "magnetic_order": "none"}, "run_times": {"this_property": ["HSE06 single point (13 atoms, 16 k-points): 10 s on 16 vCPUs (AMD EPYC).", "HSE06 DFPT permittivity and Born charges with their ground state (13 atoms, 16 k-points, further k-points of its own for the field's response): 50 s on 16 vCPUs (AMD EPYC).", "Together these used 16 vCPU-minutes."]}}